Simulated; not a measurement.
{"material": "amorphous Ta₅₆Ti₃₇Sc₇ oxide", "nominal_atomic_percent": {"O": 69.18, "Sc": 2.16, "Ta": 17.26, "Ti": 11.4}, "how_its_cells_were_made": "The learned potential PET-MAD-S 1.6 cooled 6 melts of about 103 atoms (starting temperature 4000 to 4500 K) at 87 to 98 K/ps, with its pressure corrected to DFT's, to 45% of their starting temperature, and then to 300 K in a few ps. VASP, in r²SCAN+rVV10 without spin, then relaxed each glass's atoms and volume at 0 K. Springs kept the hot anions from pairing. So fast a quench leaves more disorder than a real glass has, and the composition may really crystallise or unmix.", "cell": "Number 3 of 6. One cell's values scatter about the glass's.", "atoms_in_the_cell": {"O": 72, "Sc": 2, "Ta": 18, "Ti": 12}, "structure": {"method": "A learned potential's quench, last relaxed in r²SCAN+rVV10 by our DFT code.", "cubic_cell_side_angstrom": 10.879, "positions_angstrom": {"O": [[6.12, 2.86, 8.85], [4.25, 4.66, 4.26], [4.96, 7.24, 4.36], [5.7, 9.58, 5.55], [7.16, 7.41, 6.17], [8.0, 8.23, 3.63], [2.55, 9.76, 5.32], [4.51, 0.46, 2.66], [9.5, 6.35, 2.94], [9.73, 0.82, 2.78], [10.59, 4.13, 1.79], [10.65, 9.25, 3.45], [2.95, 6.03, 8.8], [0.66, 9.01, 7.2], [2.23, 9.74, 9.2], [7.87, 1.49, 1.24], [8.96, 6.26, 7.93], [7.19, 0.11, 3.36], [1.43, 5.07, 3.4], [9.24, 5.0, 5.09], [9.75, 7.54, 5.61], [2.13, 4.78, 0.62], [8.81, 9.2, 1.47], [8.26, 3.77, 0.39], [5.07, 1.55, 6.55], [3.26, 1.95, 4.51], [0.36, 0.4, 5.76], [1.6, 0.53, 3.59], [2.31, 3.64, 5.94], [8.97, 10.3, 5.25], [1.32, 1.79, 9.38], [3.17, 2.75, 1.95], [10.82, 10.14, 10.57], [8.75, 3.46, 3.13], [8.85, 3.3, 8.77], [4.37, 8.78, 10.52], [6.98, 5.47, 3.99], [9.92, 1.85, 10.6], [10.67, 4.53, 10.04], [0.29, 6.96, 9.11], [1.88, 7.41, 0.14], [8.65, 2.27, 5.49], [5.44, 4.58, 1.5], [3.76, 3.31, 9.9], [2.6, 0.97, 7.21], [0.78, 2.0, 1.48], [7.13, 8.06, 10.09], [6.6, 7.01, 1.71], [1.81, 7.53, 4.15], [3.92, 8.95, 7.26], [7.61, 0.5, 7.13], [5.59, 1.93, 0.5], [4.3, 3.97, 7.23], [9.07, 8.7, 8.31], [3.46, 6.5, 6.1], [5.59, 6.5, 7.68], [0.01, 2.55, 6.87], [6.05, 2.77, 4.26], [7.07, 5.48, 9.29], [0.39, 2.94, 4.12], [3.75, 6.45, 2.38], [6.86, 4.2, 6.46], [1.4, 4.2, 8.44], [9.94, 0.61, 8.28], [2.53, 0.31, 0.48], [7.72, 10.83, 9.83], [6.36, 9.03, 8.02], [9.09, 6.47, 0.19], [6.18, 10.09, 0.94], [0.88, 6.11, 6.63], [5.13, 0.17, 8.85], [2.48, 9.39, 2.08]], "Sc": [[4.1, 2.01, 8.47], [7.57, 2.11, 10.14]], "Ta": [[1.4, 1.95, 5.28], [8.41, 7.4, 1.67], [8.85, 10.07, 3.37], [9.54, 2.34, 1.68], [1.47, 5.77, 9.94], [2.47, 5.2, 7.1], [7.37, 7.24, 8.29], [10.53, 7.42, 7.34], [7.66, 3.73, 4.73], [10.76, 2.92, 8.75], [9.45, 0.86, 6.38], [1.58, 9.35, 3.74], [4.46, 3.11, 5.32], [5.11, 7.76, 6.14], [5.91, 10.74, 6.98], [2.32, 9.97, 7.21], [2.6, 9.11, 0.05], [6.05, 9.62, 10.01]], "Ti": [[2.85, 0.89, 2.3], [5.53, 5.9, 2.72], [4.45, 3.3, 0.65], [8.33, 6.84, 4.8], [10.33, 4.8, 3.58], [6.03, 4.46, 8.01], [1.56, 3.83, 1.99], [0.79, 0.89, 10.82], [9.38, 10.15, 9.4], [8.8, 4.92, 10.06], [6.22, 0.68, 1.95], [3.05, 6.24, 3.98]]}}, "density": {"method": "The volume that VASP's r²SCAN+rVV10 gave after the learned potential's quench.", "known_error": "It was 4% from the measured density (root mean square) in 45 oxide glasses and dense films.", "g_per_cm3": 6.54}, "thermal_conductivity": {"method": "Calculated by the harmonic theory of Allen and Feldman, in r²SCAN+rVV10 without spin, by our plane-wave PAW DFT code. That relaxed the cell's atoms again at its volume, to 0.003 eV/Å, and found its force constants by perturbation theory, at 500 eV and Γ. They were interpolated to 4×4×4 wavevectors, with the long-ranged forces of the Born charges. A mode's diffusivity sums its couplings to the others by the heat flux, and we gave that sum's delta function a Gaussian's standard deviation of 1.1 meV, which is four spacings of the lower half of the modes. The modes have Bose–Einstein statistics, and the structure is frozen at every temperature. Anharmonicity, the long free paths of sound waves, any electrons' heat and a film's interfaces are left out.", "known_error": "It usually reads low, and it failed its check on films. For about 55 bulk oxide glasses at room temperature, it gave a median 0.8 of the measured value, and 0.65 to 1.1 for eight in ten. About a quarter of those were measured as diffusivities, which we multiplied by our own heat capacities. For 19 oxide and nitride films the median was 0.8 too, but that range was 0.5 to 1.6, and it predicted the changes between one laboratory's films no better than assuming none. In–Zn and In–Ga–Zn oxides read 0.45 to 0.75, and no oxide of Hf or Zr could be checked. Other temperatures are nearly unchecked, and the cold values can be much lower still, as Si₃N₄'s was at 100 K.", "at_300_k_w_per_m_k": 0.804, "along_x_y_and_z_at_300_k_w_per_m_k": [0.867, 0.782, 0.763], "by_temperature_w_per_m_k": {"100 K": 0.385, "150 K": 0.542, "200 K": 0.657, "250 K": 0.742, "300 K": 0.804, "400 K": 0.885, "500 K": 0.931, "600 K": 0.96}}, "dielectric_response": {"method": "Perturbation theory in r²SCAN+rVV10 by our DFT code, on a shifted 2×2×2 mesh, with the ions' part from the harmonic modes at Γ. One soft mode can dominate that part in a cell.", "known_error": "These weren't themselves checked against measurements. In 356 oxide cells both constants were a median 2% above those of a method in VASP, whose static constant erred by about 25% against measured oxides. That one was 1.6 to 1.8 times too high for five of nine films with much La or Zr, and only 0.4 to 0.6 of the four highest measured constants, those of Nb₂O₅, SrTa₂O₆, LaLuO₃ and a bismuth borate.", "electronic_dielectric_constant": 4.87, "static_dielectric_constant": 23.4, "mean_born_charges_e": {"O": -2.57, "Sc": 4.07, "Ta": 6.46, "Ti": 5.04}}, "run_times": ["r²SCAN+rVV10 relaxation, perturbation theory with a field and Allen–Feldman sums in our DFT code (104 atoms): 585 s on 16 vCPUs (AMD EPYC)."]}